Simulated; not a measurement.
{"material": "amorphous Ti₀.₉Al₀.₁O₁.₉₅ on Si", "family": "amorphous insulators on silicon, germanium and other cubic channels", "design": {"channel": "Si", "host": "Ti", "guest": "Al", "share": 0.1, "nitrogen": 0}, "what": "one cell of amorphous Ti₀.₉Al₀.₁O₁.₉₅", "formula": "Al4Ti32O70", "method": "Quenched from the melt with the learned potential PET-MAD, which also gave the vibrations, and relaxed with its cell in r²SCAN (our DFT code). The gap with vibrations is from one snapshot, so its difference from the gap at rest is noisy. A gap is at Γ. It passes over one filled level for every 20 anions, and up to as many empty ones that are spread over fewer than ten atoms. The number of empty levels that are passed over is 1 in r²SCAN, 1 in HSE06, and in dielectric-dependent PBE0 1 at rest and 2 in the snapshot. So those four gaps may not all end on the same level. With 1 empty level passed over in each, and the same filled ones, the gaps would be 3.33, 4.51, 5.26 and 4.89 eV. Our DFT code is version 0.2.0, and VASP is version 6.6.1, in our patched build r10. PET-MAD gives forces in two ways, as the gradient of its energy and by a quicker direct prediction, which needn't agree with it. This cell was quenched with the gradient, and the glasses in the method's own check against measurements with the direct forces. The optical permittivity is from r²SCAN in VASP.", "check_against_measurements": {"summary": "This method failed its check, against internal photoemission from one group on 12 channels and photoemission from seven groups on silicon. Between channels, a change in the insulator's conduction edge over the channel's valence edge was 0.68 eV off (root mean square), where 0.5 was allowed and predicting no change gives 0.70. A change of insulator was 0.69 eV off for electrons, against 0.64, and 0.87 for holes, against 0.92. Without silica, both were about twice as far off as predicting no change. Against internal photoemission, the conduction edges of insulators other than silica lay 0.5 eV too low on silicon, on average, and 0.5 eV too high on germanium. Barriers for holes were 0.7 eV too high on average, and Al₂O₃'s and HfO₂'s on silicon 0.9 to 2.3 eV too high. Nine of the alloy channels weren't compared, SiGe among them. The channel's gap, which the barrier for electrons subtracts, is unchecked, as are the density, the permittivity and the bonds.", "properties": {}}, "caveats": ["By our own rule, a cell is partly crystallised if its cations' strongest Bragg peak is over half a perfect crystal's. Glassy ones have 0.15 to 0.4 of it, and some lie between.", "The hybrid's gaps of these glasses can miss those of real films by about 2 eV either way. Silica's is 9.9 eV against a measured 8.9 (Afanas'ev and Stesmans, 2000)."], "quench_ps": 14.4, "partly_crystallised": false, "density_g_cm3": 2.999, "optical_permittivity_zz": 4.04, "gap_ev": {"r2scan": 3.332, "hse06": 4.514, "dielectric_dependent_pbe0": 5.259, "dielectric_dependent_pbe0_with_vibrations": 4.942}, "cations": {"Al": {"anions_around": 4.5, "median_bond_angstrom": 1.783}, "Ti": {"anions_around": 5.094, "median_bond_angstrom": 1.896}}, "largest_force_left_ev_angstrom": 0.031, "structure_from_learned_potential": {"lattice_angstrom": [[11.546, 0.0, 0.0], [0.0, 11.546, 0.0], [0.0, 0.0, 11.546]], "sites_fractional": [["O", 0.8094, 0.7778, 0.2885], ["O", 0.8441, 0.8843, 0.9161], ["O", 0.2548, 0.2425, 0.7868], ["O", 0.4262, 0.7621, 0.7625], ["O", 0.8493, 0.6375, 0.8814], ["O", 0.6214, 0.2084, 0.6101], ["Ti", 0.963, 0.4221, 0.9249], ["Ti", 0.8093, 0.6237, 0.7192], ["Ti", 0.792, 0.444, 0.1683], ["Ti", 0.5007, 0.3192, 0.5981], ["Ti", 0.3147, 0.1755, 0.909], ["Ti", 0.9316, 0.8214, 0.3748], ["Ti", 0.5978, 0.9421, 0.2705], ["O", 0.2387, 0.7071, 0.0386], ["O", 0.2381, 0.1714, 0.0597], ["O", 0.2311, 0.0236, 0.8988], ["Ti", 0.7536, 0.1433, 0.6623], ["O", 0.64, 0.4096, 0.2034], ["O", 0.0298, 0.8597, 0.2492], ["Ti", 0.202, 0.6194, 0.9159], ["O", 0.6407, 0.0175, 0.0283], ["O", 0.4032, 0.6747, 0.5364], ["Ti", 0.3915, 0.8121, 0.6059], ["Al", 0.2284, 0.2372, 0.6379], ["O", 0.178, 0.3219, 0.2643], ["O", 0.7584, 0.1189, 0.8115], ["O", 0.4445, 0.6275, 0.1106], ["O", 0.6928, 0.731, 0.6773], ["O", 0.5619, 0.4686, 0.9697], ["Ti", 0.4652, 0.5724, 0.4292], ["Ti", 0.7003, 0.6719, 0.255], ["Ti", 0.0316, 0.3368, 0.3057], ["O", 0.8691, 0.5347, 0.5939], ["Ti", 0.1901, 0.9622, 0.5324], ["O", 0.486, 0.3794, 0.7425], ["O", 0.0837, 0.5165, 0.9352], ["O", 0.3616, 0.2646, 0.5698], ["O", 0.0841, 0.8905, 0.9723], ["Ti", 0.2731, 0.325, 0.1355], ["O", 0.4483, 0.1048, 0.8852], ["O", 0.3304, 0.9001, 0.4728], ["O", 0.3283, 0.5491, 0.8526], ["O", 0.5885, 0.6461, 0.3622], ["Ti", 0.4338, 0.4368, 0.8747], ["O", 0.2519, 0.8838, 0.675], ["O", 0.6116, 0.8041, 0.179], ["O", 0.7865, 0.9811, 0.6212], ["Al", 0.168, 0.0193, 0.0435], ["O", 0.0487, 0.873, 0.5278], ["O", 0.3434, 0.7664, 0.2703], ["Al", 0.7544, 0.0065, 0.9175], ["O", 0.1823, 0.0998, 0.5908], ["O", 0.0399, 0.0641, 0.1196], ["Ti", 0.9349, 0.8799, 0.6369], ["O", 0.9816, 0.1908, 0.2751], ["O", 0.6369, 0.9017, 0.4162], ["O", 0.7207, 0.5992, 0.1127], ["O", 0.2222, 0.925, 0.1532], ["O", 0.0305, 0.9499, 0.7479], ["O", 0.8337, 0.7961, 0.5177], ["Ti", 0.3115, 0.9094, 0.2922], ["O", 0.8332, 0.0987, 0.0286], ["O", 0.9218, 0.9863, 0.379], ["O", 0.4111, 0.3226, 0.2036], ["O", 0.6186, 0.9294, 0.8369], ["O", 0.9917, 0.6672, 0.408], ["Ti", 0.9613, 0.3663, 0.6201], ["Ti", 0.2966, 0.612, 0.1946], ["Ti", 0.5263, 0.3694, 0.1056], ["Ti", 0.6977, 0.1481, 0.1168], ["O", 0.1331, 0.7369, 0.8303], ["O", 0.9787, 0.4079, 0.4459], ["Ti", 0.1092, 0.7752, 0.1256], ["Ti", 0.1632, 0.9012, 0.8146], ["O", 0.6999, 0.5267, 0.7836], ["Ti", 0.9032, 0.55, 0.4347], ["O", 0.0057, 0.2832, 0.9911], ["Ti", 0.0382, 0.0243, 0.2851], ["O", 0.9371, 0.4088, 0.7743], ["O", 0.6104, 0.7002, 0.9225], ["O", 0.982, 0.7157, 0.0501], ["Ti", 0.575, 0.7892, 0.78], ["O", 0.3562, 0.5389, 0.3242], ["O", 0.7953, 0.5411, 0.3159], ["Ti", 0.9578, 0.7844, 0.9106], ["O", 0.4499, 0.9836, 0.2647], ["O", 0.2571, 0.4787, 0.1055], ["O", 0.4474, 0.8683, 0.0012], ["O", 0.5207, 0.4432, 0.5014], ["O", 0.6766, 0.0755, 0.253], ["O", 0.8039, 0.2696, 0.1546], ["O", 0.873, 0.2375, 0.6156], ["Ti", 0.6927, 0.8655, 0.5551], ["O", 0.1727, 0.0074, 0.3673], ["O", 0.5417, 0.8726, 0.6212], ["O", 0.1071, 0.3286, 0.6185], ["Ti", 0.5219, 0.7451, 0.0554], ["Ti", 0.7109, 0.5615, 0.9369], ["Al", 0.5189, 0.9879, 0.9415], ["O", 0.1463, 0.6608, 0.2245], ["O", 0.3779, 0.3278, 0.9769], ["O", 0.5843, 0.2357, 0.0582], ["O", 0.8169, 0.4435, 0.0012], ["O", 0.9246, 0.7519, 0.7252], ["O", 0.9544, 0.4232, 0.2041], ["Ti", 0.9414, 0.1916, 0.0982]]}, "structure_after_r2scan": {"lattice_angstrom": [[11.748, 0.105, -0.205], [0.105, 11.149, 0.091], [-0.205, 0.091, 11.671]], "sites_fractional": [["O", 0.8034, 0.7815, 0.2909], ["O", 0.8501, 0.8791, 0.9078], ["O", 0.2524, 0.2457, 0.7872], ["O", 0.4409, 0.7496, 0.7604], ["O", 0.8601, 0.6156, 0.8898], ["O", 0.6149, 0.1974, 0.6125], ["Ti", 0.9475, 0.4468, 0.9186], ["Ti", 0.8229, 0.6008, 0.7265], ["Ti", 0.7833, 0.441, 0.1691], ["Ti", 0.4925, 0.3101, 0.5993], ["Ti", 0.3147, 0.1733, 0.9076], ["Ti", 0.9284, 0.8265, 0.3725], ["Ti", 0.5812, 0.9444, 0.281], ["O", 0.2434, 0.7216, 0.0498], ["O", 0.237, 0.1783, 0.0542], ["O", 0.2341, 0.0181, 0.9056], ["Ti", 0.7534, 0.143, 0.6631], ["O", 0.6326, 0.4116, 0.202], ["O", 0.0198, 0.8613, 0.2435], ["Ti", 0.2106, 0.6029, 0.947], ["O", 0.6483, 0.0132, 0.0163], ["O", 0.4051, 0.6643, 0.5362], ["Ti", 0.3968, 0.8023, 0.6099], ["Al", 0.2225, 0.2393, 0.6405], ["O", 0.1772, 0.3335, 0.2482], ["O", 0.7629, 0.124, 0.8111], ["O", 0.4491, 0.6271, 0.1089], ["O", 0.7087, 0.7277, 0.6787], ["O", 0.5599, 0.4694, 0.9654], ["Ti", 0.4694, 0.5679, 0.4271], ["Ti", 0.6954, 0.6738, 0.2581], ["Ti", 0.036, 0.3452, 0.3001], ["O", 0.8626, 0.5328, 0.5802], ["Ti", 0.1873, 0.9561, 0.5394], ["O", 0.4822, 0.3815, 0.7377], ["O", 0.0829, 0.5091, 0.9278], ["O", 0.3514, 0.2629, 0.5723], ["O", 0.0823, 0.8941, 0.98], ["Ti", 0.2702, 0.3317, 0.1253], ["O", 0.4479, 0.1069, 0.8774], ["O", 0.3259, 0.8965, 0.4792], ["O", 0.3273, 0.556, 0.8598], ["O", 0.5921, 0.6436, 0.3679], ["Ti", 0.4338, 0.4378, 0.8692], ["O", 0.2545, 0.8742, 0.6803], ["O", 0.6012, 0.8099, 0.1869], ["O", 0.7919, 0.9769, 0.6268], ["Al", 0.1663, 0.0248, 0.0441], ["O", 0.0479, 0.8691, 0.5328], ["O", 0.3578, 0.7718, 0.2753], ["Al", 0.7619, 0.0065, 0.9154], ["O", 0.1754, 0.0982, 0.5963], ["O", 0.0434, 0.079, 0.1168], ["Ti", 0.9387, 0.8695, 0.6401], ["O", 0.9854, 0.1976, 0.2756], ["O", 0.6368, 0.9036, 0.4209], ["O", 0.7109, 0.6062, 0.1137], ["O", 0.2151, 0.9343, 0.1656], ["O", 0.0343, 0.9366, 0.7535], ["O", 0.8384, 0.795, 0.515], ["Ti", 0.3093, 0.9171, 0.3042], ["O", 0.8339, 0.0989, 0.0295], ["O", 0.928, 0.9945, 0.3754], ["O", 0.4063, 0.3237, 0.1951], ["O", 0.6215, 0.9308, 0.8251], ["O", 0.994, 0.669, 0.401], ["Ti", 0.9557, 0.3719, 0.6157], ["Ti", 0.3064, 0.6275, 0.198], ["Ti", 0.5212, 0.3708, 0.1034], ["Ti", 0.6974, 0.1412, 0.1141], ["O", 0.1371, 0.7313, 0.847], ["O", 0.9816, 0.4085, 0.4417], ["Ti", 0.1089, 0.7805, 0.1295], ["Ti", 0.1705, 0.8903, 0.8186], ["O", 0.6964, 0.5267, 0.7853], ["Ti", 0.9022, 0.553, 0.4287], ["O", 0.9841, 0.2951, 0.9811], ["Ti", 0.042, 0.0267, 0.2808], ["O", 0.9206, 0.4371, 0.7635], ["O", 0.6205, 0.7065, 0.9239], ["O", 0.9941, 0.706, 0.0494], ["Ti", 0.5882, 0.7834, 0.7723], ["O", 0.3651, 0.533, 0.3179], ["O", 0.7928, 0.5363, 0.3127], ["Ti", 0.9705, 0.7817, 0.9102], ["O", 0.4366, 0.0024, 0.2803], ["O", 0.2552, 0.4947, 0.0851], ["O", 0.4544, 0.8698, 0.9952], ["O", 0.5203, 0.4309, 0.4986], ["O", 0.6689, 0.0678, 0.2478], ["O", 0.798, 0.2653, 0.1629], ["O", 0.8671, 0.2429, 0.6144], ["Ti", 0.6992, 0.8594, 0.5579], ["O", 0.1695, 0.006, 0.3741], ["O", 0.5451, 0.8614, 0.6148], ["O", 0.1002, 0.3342, 0.6264], ["Ti", 0.5306, 0.7438, 0.0543], ["Ti", 0.7047, 0.5578, 0.9375], ["Al", 0.5265, 0.9867, 0.9293], ["O", 0.1587, 0.6654, 0.2328], ["O", 0.3784, 0.33, 0.972], ["O", 0.5805, 0.2321, 0.0593], ["O", 0.8024, 0.437, 0.007], ["O", 0.9322, 0.7337, 0.7278], ["O", 0.95, 0.4242, 0.1957], ["Ti", 0.9361, 0.2031, 0.0951]]}, "run_times": ["r²SCAN and HSE06 on the channel's crystal in our DFT code (8 atoms): 26 s on 16 vCPUs (Intel Xeon).", "melt and quench of the insulator on the channel with PET-MAD, 10 runs (222 atoms): 589 to 4,146 s each on 16 vCPUs (AMD EPYC, Intel Xeon).", "r²SCAN relaxation of the stack in our DFT code, 10 runs (222 atoms): 184 to 561 s each on 16 vCPUs (AMD EPYC, Intel Xeon).", "melt, quench and vibrations of the glass with PET-MAD, on its energy's gradient, 6 runs (106 atoms): 1,972 to 2,192 s each on 4 vCPUs (Intel Xeon).", "r²SCAN relaxation of the glass in our DFT code, 6 runs (106 atoms): 150 to 600 s each on 16 vCPUs (AMD EPYC).", "levels of the glass in our DFT code, once with HSE06 and twice with dielectric-dependent PBE0, 6 runs (106 atoms): 259 to 404 s each on 16 vCPUs (AMD EPYC)."]}